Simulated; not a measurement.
{"title": "Dissociative adsorption, on bare AlN(10-10): MoO₂Cl₂ dissociates at its bond to Cl", "sort": "dissociative adsorption", "process": "Steps of this sort occur in chemical vapour and atomic layer deposition. These molecules and this surface are one of many combinations that were calculated for comparison, and need not be a working process.", "equation": "MoO₂Cl₂ → MoO₂Cl* + Cl*", "notation": "A star marks what is bound to the surface.", "surface": "bare AlN(10-10)", "molecules": ["MoO₂Cl₂, dichlorodioxomolybdenum"], "series": [{"series": "on several surfaces: MoO₂Cl₂ dissociates at its bond to Cl", "what_changes": "the surface", "here": "bare AlN(10-10)"}], "method": {"slab": "The slab was cut from the bulk crystal, with 4 bilayers and a bare, relaxed back. The lowest 2 are held. The cell has r²SCAN+rVV10's own lattice constants. For this record DFT relaxed all but the 48 held atoms of the slab's 96 (Al₄₈N₄₈), in a periodic cell of 10.56 by 9.95 Å at 118° (0.93 nm²) that is 27.5 Å high.", "dft": "Plane-wave PAW DFT in our DFT code, with a cutoff of 540 eV (around which the plane waves fade out), the Γ point alone, Gaussian smearing of 0.01 eV and a dipole correction. Each gas is one molecule in a box, at the same cutoff. Structures were converged on r²SCAN+rVV10's own forces, to 0.03 eV/Å unless a doubt says otherwise, by our optimiser, in which a learned potential only chooses the next point. Each energy is then a single point with a search for lower electronic states, magnetic ones included. The values in HSE06-D3(BJ), rev-vdW-DF2, RPBE and ωB97M-V are such single points on r²SCAN+rVV10's structures, and not those methods' own minima or saddles. RPBE has no dispersion term, so can put a state that dispersion binds, as it does a large adsorbed molecule, far too high.", "search": "Paths were searched with the potential PET-MAD (PET-MAD-S 1.6, learned from r²SCAN without spin), with D3(BJ) added. From 6 choices of reacting atoms it relaxed 192 poses with the bonds half made, tried to climb from 18 of them to saddles, and drove the bonds from 20 other starts, and found 24 paths, repeats included. The choices were of these sorts: with the molecule's Mo brought to an N atom bonded to three Al, and its Cl to an Al atom bonded to three N, across the bond between those; with the molecule's Mo brought to an N atom bonded to three Al, and its Cl to an Al atom bonded to three N; with the molecule's Mo brought to an N atom bonded to four Al, and its Cl to an Al atom bonded to three N, across the bond between those. A second learned potential made 129 further searches for saddles and relaxed 200 poses of the adsorbed gas. One of the lowest paths was then tried in DFT. A lower path, or another reaction altogether, may exist. Any barrier between the gas and the path's start wasn't searched for in DFT.", "zero_point_terms": "They are harmonic, from the vibrations of 13 atoms at and around the reacting bonds, with all the others held. Each is for r²SCAN+rVV10's own states, and needn't suit a method whose value is between others."}, "known_errors": ["This sort of step missed our check against measurements. Against 2 measured activation energies of water's and methanol's sticking on Si(001), with zero-point terms added, r²SCAN+rVV10 was off by 0.45 eV on average (123% of their mean size), and too low in each. On the same structures the error was 0.27 eV (74%) in HSE06-D3(BJ), 0.33 eV (92%) in rev-vdW-DF2, 0.15 eV (40%) in RPBE. An apparent activation energy of sticking is only a rough measure of the saddle's energy from the gas. No precursor was checked.", "In 97 random steps of this kind, searched with one potential, a second search with twice the tries found a path more than 0.1 eV lower, or one with no barrier, in 16, where barriers averaged 0.9 eV. Three slower ones hadn't ended, and neither search can find a mechanism that wasn't among its routes.", "On our structures, mostly of non-metals, VASP's single points repeated 133 of r²SCAN+rVV10's barriers to 0.008 eV on average (1% of their mean size), and 159 reaction energies to 0.012 eV (1%). A finer k-mesh moved such values by under 0.01 eV on average (under 1%), and by 0.17 eV at most.", "Energies are electronic ones, extrapolated to no smearing, with no zero-point, thermal or entropy terms and no spin–orbit coupling. They hold for this slab and coverage, and the slab's size wasn't varied for this case."], "doubts": ["Some of these results are doubtful; see the notes after them."], "reacting_bonds": {"site_and_mechanism": "with the molecule's Mo brought to an N atom bonded to three Al, and its Cl to an Al atom bonded to three N", "bonds_to_form": ["Mo97–N93", "Cl100–Al88"], "bonds_to_break": ["Mo97–Cl100"]}, "outcome": "No barrier was found along this path. DFT followed it downhill to the reacted state. It starts 0.42 eV below the reactants apart, with the gas's nearest atom 3.6 Å from one of the surface's.", "values": [{"quantity": "barrier from the path's start to its end", "definition": "No saddle was found, in r²SCAN+rVV10. The other methods didn't test that.", "eV": {"r²SCAN+rVV10": 0.0}}, {"quantity": "reaction energy", "definition": "The energy of the path's end less that of the reactants apart. It's negative where the step releases energy. The product is the minimum in which this path ends, and may not be the lowest.", "eV": {"r²SCAN+rVV10": -4.76, "HSE06-D3(BJ)": -5.12, "rev-vdW-DF2": -4.29, "RPBE": -3.16, "ωB97M-V": -4.77}, "agreement": "The slab's 4 methods with dispersion agree on the sign, and span 0.83 eV, or 17% of r²SCAN+rVV10's value. RPBE, without dispersion, has the same sign as r²SCAN+rVV10.", "zero_point_term_to_add_eV": {"r²SCAN+rVV10": 0.03}}], "notes": ["A separate search over sites and conformers found no product of this equation alone that lies more than 0.05 eV below this path's."], "states": {"about": "All of these are r²SCAN+rVV10's, unless a key names another method. An atom's number is its place in the cell, and a bonded neighbour is any atom within about 1.3 times the sum of the covalent radii, which at a saddle can be a mere contact. Energies count from the surface before the step, with any arriving gas far away. A slab's gap and edges are those of the whole thin slab at its k-points, surface states and underside included, so they aren't the material's own. Where a molecule has no bound empty level, its LUMO is a state of its box. The dipole is the whole cell's, and is positive where its positive end is on top.", "in_order": [{"state": "the surface before the step", "is": "a minimum", "bonded_neighbours_Å": {"Al88": "N94 1.76, N82 1.83, N84 1.83", "N93": "Al87 1.76, Al76 1.83, Al78 1.83"}, "bader_charges_e": {"Al88": 2.43, "N93": -2.42}, "gap_eV": {"r²SCAN+rVV10": 3.15, "HSE06-D3(BJ)": 3.91}, "band_edges_from_the_vacuum_eV": {"r²SCAN+rVV10": {"highest_filled": -5.82, "lowest_empty": -2.67}, "HSE06-D3(BJ)": {"highest_filled": -6.32, "lowest_empty": -2.42}}, "dipole_e_Å": 0.0}, {"state": "the arriving gas", "is": "a molecule of MoO₂Cl₂", "lengths_Å": {"Mo97–Cl100": 2.25}, "bonded_neighbours_Å": {"Mo97": "O98 1.68, O99 1.68, Cl101 2.25, Cl100 2.25", "Cl100": "Mo97 2.25"}, "bader_charges_e": {"Mo97": 2.46, "Cl100": -0.48}, "homo_lumo_gap_eV": {"r²SCAN+rVV10": 4.18, "HSE06-D3(BJ)": 5.28}}, {"state": "the path's start", "is": "no minimum, but the point from which DFT's free relaxation began, as the potential's search placed it", "energy_eV": -0.42, "lengths_Å": {"Mo97–N93": 3.96, "Cl100–Al88": 3.66, "Mo97–Cl100": 2.27}}, {"state": "the path's end", "is": "a minimum", "energy_eV": -4.76, "lengths_Å": {"Mo97–N93": 1.83, "Cl100–Al88": 2.17, "Mo97–Cl100": 3.0}, "bonded_neighbours_Å": {"Al88": "N94 1.88, N82 1.92, N84 1.92, Cl100 2.17", "N93": "Mo97 1.83, Al76 1.89, Al78 1.89", "Mo97": "O99 1.67, O98 1.83, N93 1.83, Cl101 2.28", "Cl100": "Al88 2.17"}, "bader_charges_e": {"Al88": 2.5, "N93": -1.77, "Mo97": 2.49, "Cl100": -0.82, "sum over the atoms from the gas": -0.88}, "gap_eV": {"r²SCAN+rVV10": 2.46, "HSE06-D3(BJ)": 3.33}, "dipole_e_Å": -0.53, "other_bonds_since_the_reactants": "Al87–N94 and Al87–O98 formed, and Al87–N93 parted"}]}, "structures": {"about": "Positions in Å of the reacting groups and the atoms that hold them, with the vacuum along +z. The slab is periodic in its plane, so two bonded atoms may be printed a cell apart. The minima and saddles are r²SCAN+rVV10's.", "the path's start": "Al76 2.74 1.45 14.11; Al78 5.48 2.91 14.11; N82 1.85 3.13 14.03; N84 4.58 4.59 14.03; Al87 5.21 0.12 14.67; Al88 2.87 4.51 14.68; N93 4.39 1.67 14.89; N94 2.05 6.05 14.86; Mo97 4.23 1.96 18.83; O98 5.80 1.88 18.24; O99 3.42 0.61 18.25; Cl100 3.20 3.90 18.27; Cl101 4.30 1.84 21.08", "the path's end": "Al76 2.69 1.50 14.07; Al78 5.47 2.98 14.05; N82 1.85 3.22 14.03; N84 4.52 4.63 14.02; Al87 5.73 -0.82 15.01; Al88 2.83 4.61 14.92; N93 4.29 1.85 15.00; N94 1.94 6.25 14.77; Mo97 4.55 1.45 16.77; O98 5.46 -0.13 16.60; O99 3.10 1.00 17.46; Cl100 3.17 4.10 17.00; Cl101 5.95 2.61 18.14"}, "notes_on_the_results": {"doubts": ["Off the path, the search met a minimum at -4.76 eV in r²SCAN+rVV10, in which bonds have already changed (Al86–Cl101 and N91–Mo97 formed, and Mo97–Cl101 parted). So there may be an easier way, and no value counts from it."]}, "run_times": ["search for the step's paths with the learned potential PET-MAD and D3(BJ) (101 atoms): 3,664 s on 16 vCPUs (AMD EPYC).", "first guesses at the step's saddles with the learned potential PET-MAD and D3(BJ) (101 atoms): 586 s on 16 vCPUs (AMD EPYC).", "searches for saddles and their ends with a learned potential, and not DFT, 3 runs (101 atoms): 16 to 88 s each on one shared H100.", "turning groups about their bonds, with no energies: 2 s on 4 vCPUs (Intel Xeon).", "relaxations with a learned potential, and not DFT, 2 runs (101 atoms): 29 to 49 s each on one shared H100.", "checks of the proposed structures with the learned potential PET-MAD and D3(BJ), 2 runs (101 atoms): 23 to 1,044 s each on 8 vCPUs (AMD EPYC, Intel Xeon).", "r²SCAN+rVV10 relaxation in our DFT code, with the learned potential PET-MAD choosing the steps, 6 runs (96 to 101 atoms): 25 to 131 s each on 16 vCPUs (AMD EPYC).", "r²SCAN+rVV10 single point in our DFT code, with a search for lower electronic states, 8 runs (96 to 101 atoms): 33 to 75 s each on 16 vCPUs (AMD EPYC).", "r²SCAN+rVV10 relaxation of a molecule in our DFT code, with the learned potential PET-MAD choosing the steps (5 atoms): 17 s on 8 vCPUs (AMD EPYC).", "r²SCAN+rVV10 single point of a molecule in our DFT code, with a search for lower electronic states (5 atoms): 25 s on 8 vCPUs (AMD EPYC).", "r²SCAN+rVV10 search for saddles and their ends in our DFT code, with the learned potential PET-MAD choosing the steps (101 atoms): 168 s on 16 vCPUs (AMD EPYC).", "search for the lowest product with the learned potential PET-MAD and D3(BJ) (101 atoms): 424 s on 16 vCPUs (AMD EPYC).", "rev-vdW-DF2 single point of a molecule in our DFT code, with a search for lower electronic states (5 atoms): 18 s on 8 vCPUs (AMD EPYC).", "RPBE single point of a molecule in our DFT code, with a search for lower electronic states (5 atoms): 9 s on 8 vCPUs (AMD EPYC).", "HSE06-D3(BJ) single point of a molecule in our DFT code, with a search for lower electronic states (5 atoms): 19 s on 8 vCPUs (AMD EPYC).", "ωB97M-V single point of a molecule in our DFT code, with a search for lower electronic states (5 atoms): 39 s on 8 vCPUs (AMD EPYC).", "rev-vdW-DF2 single point in our DFT code, with a search for lower electronic states (96 atoms): 22 s on 16 vCPUs (AMD EPYC).", "RPBE single point in our DFT code, with a search for lower electronic states (96 atoms): 15 s on 16 vCPUs (AMD EPYC).", "HSE06-D3(BJ) single point in our DFT code, with a search for lower electronic states (96 atoms): 15 s on one H200.", "ωB97M-V single point in our DFT code, with a search for lower electronic states (96 atoms): 19 s on one H100.", "rev-vdW-DF2 single points on 2 structures in our DFT code, with a search for lower electronic states (101 atoms): 66 s on 16 vCPUs (AMD EPYC).", "RPBE single points on 2 structures in our DFT code, with a search for lower electronic states (101 atoms): 50 s on 16 vCPUs (AMD EPYC).", "HSE06-D3(BJ) single points on 2 structures in our DFT code, with a search for lower electronic states (101 atoms): 20 s on one H200.", "ωB97M-V single points on 2 structures in our DFT code, with a search for lower electronic states (101 atoms): 35 s on one H200.", "r²SCAN+rVV10 force constants by finite differences in our DFT code, 3 runs (96 to 101 atoms): 170 to 504 s each on 16 vCPUs (AMD EPYC).", "r²SCAN+rVV10 force constants by finite differences in our DFT code (5 atoms): 70 s on 8 vCPUs (AMD EPYC)."]}